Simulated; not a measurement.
{"formula": "Pr3InO", "space_group": "Pm-3m", "property": "surface energy and work function", "of": {"face": "(1 0 0)", "terminations": ["PrIn, with Pr2O at 2.51 Å beneath it as cut", "Pr2O, with PrIn at 2.51 Å beneath it as cut"]}, "method": {"name": "r²SCAN on a slab", "program": "our DFT code", "known_error": "In our r²SCAN tests, work functions were 0.2 eV too low on average and up to 0.7 (37 faces of 16 crystals), and five elements' mean surface energies within 21% of measurement; compounds' are untested."}, "notes": ["The surface stress is rough: in our test on one face of a metal, it went from 0.8 to 1.9 N/m with the mesh and the thickness.", "The cut breaks 15.9 Pr–In (3.55 Å), 15.9 Pr–Pr (3.55 Å) and 4.0 Pr–O (2.51 Å) bonds per nm², for the two new faces together.", "The slab's two sides differ, so its energy and stress are their means, and any pair of numbers is in the order of the terminations.", "The slab is bare and stoichiometric. A learned potential (PET-OMat) chose its cut and starting positions, from which r²SCAN relaxed it, with its middle held. A reconstruction may have been missed, and no other thickness was tried.", "The remaining notes are on the crystal's structure and ground state.", "Pr is calculated as trivalent, with its 4f electrons held in the core, so their moment and levels are left out. Its PAW file is pslibrary's, regenerated with an added f projector that was set by agreement with VASP."], "structure": {"cell": {"a": 5.02}, "sites": [["Pr", "3c", 0, 0.5, 0.5], ["In", "1a", 0, 0, 0], ["O", "1b", 0.5, 0.5, 0.5]], "relaxed_in": "r²SCAN", "starting_structure": "a measured one from the Crystallography Open Database", "slab": {"atoms": 15, "thickness_A": 15.1, "surface_cell": {"a": 5.02, "b": 5.02, "gamma": 90.0}}}, "values": {"mean_surface_energy_J_per_m2": 0.97, "work_function_eV": [2.75, 2.73], "mean_tensile_surface_stress_averaged_over_directions_N_per_m": 1.3, "outer_atoms_move_out_from_slab_middle_A": [{"Pr": 0.03, "In": -0.28}, {"Pr": 0.01, "O": 0.05}]}, "ground_state": {"method": "r²SCAN", "program": "our DFT code", "energy_above_hull_meV_per_atom": 0, "magnetic_order_without_4f_moments": "none"}, "run_times": {"this_property": ["The learned potential PET-OMat, first guess at the structure, which DFT may not use (5 atoms): 9 s on 4 vCPUs (AMD EPYC).", "The learned potential PET-OMat, screening and relaxations of candidate slabs, 3 runs (at most 96 atoms): from 24 s (1 face) to 1.8 min (7 faces) on 16 vCPUs (AMD EPYC), summing to 2.6 min.", "Our DFT code, r²SCAN relaxation in a fixed cell, 5 runs (cell with vacuum): from 16 s (15 atoms, 64 k-points, 4 steps) to 62 s (40 atoms, 18 k-points, 6 steps) on 16 vCPUs (AMD EPYC), summing to 2.5 min.", "Our DFT code, r²SCAN single point, 4 runs: from 23 s (5 atoms, 1,573 k-points) to 80 s (15 atoms, 121 k-points, cell with vacuum) on 4 vCPUs (Intel Xeon), summing to 3.5 min.", "Our DFT code, r²SCAN single point, 6 runs: from 14 s (15 atoms, 88 k-points, cell with vacuum) to 66 s (40 atoms, 40 k-points, cell with vacuum) on 16 vCPUs, summing to 3.2 min.", "Together these used 2.5 vCPU-hours.", "These runs were for 5 cuts of its faces together."]}}